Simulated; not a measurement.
{"formula": "Ba5Sc6O14", "space_group": "Cmc2_1", "property": "electronic permittivity and Born charges", "method": {"name": "HSE06 perturbation theory, with the ions held, on the structure from r²SCAN", "program": "dft", "known_error": "In our tests of HSE06 on 19 crystals without moments, the electronic permittivity was typically 2% from the measured one, and at worst 35% too low."}, "notes": ["The indices and the reflectance, at normal incidence, hold well below the gap and above the vibrations, and the polarisability is by Clausius and Mossotti's relation. A single permittivity is a mean over directions, and the single index and the reflectance follow from the mean electronic permittivity. The principal indices are listed lowest first, and the birefringence is their spread.", "Tensors have x along a and y in the plane of a and b, and a Born tensor is that of the atom at its site's listed position, with a row for each direction of the field. An element's sites are numbered in the structure's order.", "The structure's stability wasn't tested in HSE06.", "The remaining notes are on the crystal's structure and ground state.", "The gap in r²SCAN is typically 20 to 30% too narrow, by our tests."], "structure": {"cell": {"a": 12.933, "b": 12.187, "c": 11.664}, "sites": [["Ba", "4a", 0, 0.0198, 0], ["Ba", "8b", 0.1402, 0.3266, 0.0441], ["Ba", "8b", 0.1563, 0.3769, 0.4769], ["Sc", "4a", 0, 0.2021, 0.2934], ["Sc", "4a", 0, 0.487, 0.7674], ["Sc", "8b", 0.1412, 0.1496, 0.7326], ["Sc", "8b", 0.242, 0.0985, 0.2647], ["O", "4a", 0, 0.1326, 0.6734], ["O", "4a", 0, 0.1955, 0.1278], ["O", "4a", 0, 0.3609, 0.3285], ["O", "4a", 0, 0.4976, 0.6005], ["O", "8b", 0.1274, 0.1455, 0.3682], ["O", "8b", 0.1287, 0.4363, 0.8491], ["O", "8b", 0.1566, 0.1467, 0.8989], ["O", "8b", 0.218, 0.2775, 0.6644], ["O", "8b", 0.2214, 0.0269, 0.6597]], "relaxed_in": "r²SCAN", "starting_structure": "a calculated one from the Alexandria database"}, "values": {"electronic_permittivity": 3.25, "refractive_index": 1.8, "principal_refractive_indices": [1.799, 1.801, 1.808], "birefringence": 0.009, "reflectance_below_the_gap": 0.082, "electronic_polarisability_Å3_per_formula_unit": 47.0, "electronic_permittivity_tensor": [[3.27, 0, 0], [0, 3.24, 0], [0, 0, 3.23]], "born_charges_e": [{"site": "Ba1", "mean": 2.61, "tensor": [[2.39, 0, 0], [0, 2.77, 0.04], [0, 0.02, 2.66]]}, {"site": "Ba2", "mean": 2.63, "tensor": [[2.42, -0.01, -0.05], [0, 2.77, -0.13], [-0.02, -0.08, 2.69]]}, {"site": "Ba3", "mean": 2.65, "tensor": [[2.76, -0.31, 0.16], [-0.32, 2.32, -0.07], [0.12, -0.07, 2.85]]}, {"site": "Sc1", "mean": 2.99, "tensor": [[3.16, 0, 0], [0, 2.91, -0.16], [0, -0.04, 2.91]]}, {"site": "Sc2", "mean": 3.16, "tensor": [[3.31, 0, 0], [0, 2.79, -0.04], [0, -0.01, 3.37]]}, {"site": "Sc3", "mean": 3.04, "tensor": [[3.2, 0.17, 0.17], [0.17, 2.94, 0.1], [0.03, -0.01, 2.99]]}, {"site": "Sc4", "mean": 3.11, "tensor": [[3.22, -0.1, -0.07], [-0.19, 3.43, 0.1], [0.03, -0.06, 2.69]]}, {"site": "O1", "mean": -2.27, "tensor": [[-3.59, 0, 0], [0, -1.5, -0.31], [0, -0.31, -1.73]]}, {"site": "O2", "mean": -2.27, "tensor": [[-1.9, 0, 0], [0, -2.1, -0.03], [0, -0.02, -2.8]]}, {"site": "O3", "mean": -2.23, "tensor": [[-1.77, 0, 0], [0, -3.15, 0.05], [0, 0, -1.78]]}, {"site": "O4", "mean": -2.32, "tensor": [[-2.09, 0, 0], [0, -1.94, -0.04], [0, -0.01, -2.93]]}, {"site": "O5", "mean": -2.21, "tensor": [[-2.91, 0.51, 0.11], [0.54, -1.91, -0.05], [0.03, 0.02, -1.83]]}, {"site": "O6", "mean": -2.3, "tensor": [[-2.79, 0.48, 0.04], [0.6, -1.88, 0.13], [-0.03, 0.07, -2.23]]}, {"site": "O7", "mean": -2.27, "tensor": [[-2.09, -0.06, -0.21], [-0.04, -1.85, -0.2], [-0.15, -0.16, -2.88]]}, {"site": "O8", "mean": -2.29, "tensor": [[-1.78, -0.37, 0.13], [-0.36, -2.86, -0.13], [0.17, 0, -2.23]]}, {"site": "O9", "mean": -2.19, "tensor": [[-1.8, 0.45, 0.28], [0.41, -2.85, 0.28], [0.3, 0.11, -1.92]]}]}, "ground_state": {"method": "r²SCAN", "program": "dft", "energy_above_hull_meV_per_atom": 128, "magnetic_order": "none"}, "run_times": {"this_property": ["HSE06 single point (50 atoms, 4 k-points): 80 s on 16 vCPUs (Intel Xeon).", "HSE06 DFPT permittivity and Born charges with their ground state (50 atoms, 4 k-points, further k-points of its own for the field's response): 61 s on 32 vCPUs (AMD EPYC).", "Together these used 54 vCPU-minutes."]}}